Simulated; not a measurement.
{"formula": "K3Zn2F7", "space_group": "I4/mmm", "property": "point defect", "of": {"defect": "Gd on Zn's site"}, "method": {"name": "DD-RSH-CAM supercell at one k-point, with the atoms held where r²SCAN left them after a search in PBEsol, and corrected for its size, with the 4f electrons of Gd held in the core, as many as Gd³⁺ has", "program": "VASP 6.6.1, with our DFT code for the band gap and the permittivities, and pydefect 0.10.1 for the correction", "known_error": "This sort of defect wasn't checked systematically, but donors' levels deeper than 0.1 eV were 0.4 eV from measured ones on average, and anion vacancies' 0.2 eV; any level at which the 4f shell of Gd gains or loses an electron is missing, and so is any charge that needs one."}, "notes": ["Charges from +1 to −1 were calculated, in a supercell of 108 atoms whose images lie 12.1 Å apart. There, at one mean-value k-point, away from Γ, VASP relaxed ten defect structures with PBEsol, and then, with r²SCAN, the best at each charge that the defect held. A relaxation stops, often at its first step in the second functional, once it is predicted to gain under 4 meV more in the first or 8 meV in the second, and that gain is counted. One that runs out of steps may have up to 50 meV left. The size correction (after Kumagai and Oba) uses a static permittivity of 5.9 to 8.2 by axis.", "Only the nearest neighbours are listed, so longer bonds may be left out.", "In our tests on seven alkali halides, DD-RSH-CAM's gap was within 0.45 eV of the measured one in five, and 0.8 and 1.3 eV too wide in the two fluorides. So this gap may be too wide, and levels may lie nearer one edge or both than is given.", "The remaining notes are on the crystal's structure and ground state.", "The gap of a halide in r²SCAN is typically 25 to 35% too narrow, by our tests."], "caution": "Some of these results are doubtful; see the notes after them.", "values": {"host_band_gap_eV": 11.25, "stable_charges": [1, 0], "further_charges_may_be_stable": true, "transition_levels": [{"charges": "+1/0", "above_valence_band_eV": 9.58, "below_conduction_band_eV": 1.67}]}, "structure": {"cell": {"a": 4.05, "c": 21.085}, "sites": [["K", "2a", 0, 0, 0], ["K", "4e", 0, 0, 0.1844], ["Zn", "4e", 0, 0, 0.4035], ["F", "2b", 0, 0, 0.5], ["F", "4e", 0, 0, 0.3083], ["F", "8g", 0, 0.5, 0.0949]], "relaxed_in": "r²SCAN", "starting_structure": "a measured one from the Crystallography Open Database"}, "ground_state": {"method": "r²SCAN", "program": "our DFT code", "energy_above_hull_meV_per_atom": 0, "magnetic_order": "none"}, "notes_on_the_results": {"notes": ["VASP then ran DD-RSH-CAM on two of the defect's structures and on the perfect cell, with the atoms held. Those are the states that were stable in r²SCAN or might become so, and the hybrid hasn't tested any other charge. The valence-band top is the perfect cell's highest level, moved by r²SCAN's step from its k-point to the true top, and the gap of 11.2 eV is DD-RSH-CAM's by our DFT code. DD-RSH-CAM's share of exact exchange falls from 100% at short range to 46% at long range, which is the inverse of the crystal's electronic permittivity, and is half way between at 0.3 Å.", "As the Fermi level rises through the gap, the defect's charge goes from +1 to 0. (+1/0) lies 9.58 eV above the valence-band top and 1.67 eV below the conduction-band bottom. No negative state was found to be stable in the gap (but no starting structure put a second electron into the first one's distortion).", "Counting from the valence-band top, the study from r²SCAN's energies, in HSE06's gap of 6.6 eV, has (+1/0) at 5.12 eV. That puts (+1/0) 1.50 eV below HSE06's conduction-band bottom. That study's energy at a charge of 0 isn't plain r²SCAN's, whose self-interaction tends to spread a carrier. The trapped electron's energy is taken from its orbital, as calculated in the same structure without that carrier. Not all of that study's levels are settled.", "At a charge of +1, it has 6 F at 2.14 to 2.16 Å, where Zn had 6 F at 2.01 to 2.04 Å. At a charge of 0, with one unpaired electron and 50% of the atoms' spin on one Zn, it has 7 F at 2.17 to 2.35 Å, where Zn had 6 F at 2.01 to 2.04 Å, and lies 0.4 Å off the site, and one F atom has moved 2.7 Å towards the defect's site.", "With self-interaction taken out, the study in r²SCAN traps an electron 1.50 eV from the conduction-band bottom, at a charge of 0. Methods can differ by half an eV or more on such a carrier, even on one structure.", "The 4f electrons of Gd are held in the core, so any band edge, level or trapping that they would bring is left out. At a charge of −1 the extra electrons spread widely from each of the search's usual starting structures that settled in PBEsol, whose conduction band lies too low. So four distorted starting structures were relaxed again at a k-point where that band lies 0.63 eV higher. None gave a settled structure with those electrons localised in the gap. A DX centre isn't ruled out."]}, "run_times": {"this_property": ["Our DFT code, r²SCAN DFPT permittivity and Born charges with their ground state (12 atoms, 64 k-points, further k-points of its own for the field's response): 8 s on 16 vCPUs (AMD EPYC).", "Our DFT code, RPA@r²SCAN dielectric matrix at one q-point with its ground state (12 atoms, 9 k-points, 721 empty bands, 150 eV screening cutoff): 12 s on 16 vCPUs (AMD EPYC).", "Our DFT code, DD-RSH-CAM single point (12 atoms, 49 k-points): 21 s on 16 vCPUs (AMD EPYC).", "Our DFT code, DD-RSH-CAM's screened stand-in single point with band energies (12 atoms, 49 k-points, bands at 2 k-points): 32 s on 16 vCPUs (AMD EPYC).", "Our DFT code, r²SCAN single point (12 atoms, 64 k-points): 5 s on 4 vCPUs (Intel Xeon 6975P-C).", "Our DFT code, HSE06 single point with band energies (12 atoms, 49 k-points, bands at 2 k-points): 28 s on 16 vCPUs (AMD EPYC).", "Our DFT code, r²SCAN single point with band energies (12 atoms, 147 k-points, bands at 4 k-points): 5 s on 4 vCPUs (Intel Xeon 6975P-C).", "Our DFT code, r²SCAN DFPT Γ-point phonons, permittivity and Born charges with their ground state (12 atoms, 64 k-points, further k-points of its own for the field's response): 53 s on 4 vCPUs (Intel Xeon 6975P-C).", "pydefect, finite-size charge corrections, 15 runs: 2 to 4 s each on 4 vCPUs (AMD EPYC), summing to 47 s.", "Its runs, timed or not, include those on the perfect crystal, and the semilocal search for the defect's structures."]}}